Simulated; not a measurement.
{"formula": "K2TlTe2", "space_group": "Ibam", "property": "Bader charges", "method": {"name": "r²SCAN+rVV10, with Bader's analysis of the density", "program": "our DFT code", "known_error": "In our tests on over 100 crystals, our DFT code's and VASP's mean charges of an element differed by 0.01 e in the median, and by about 0.3 e at most, in perchlorates, where our DFT code's match a calculation with all the electrons."}, "notes": ["A Bader charge is not an oxidation state: in a salt it's usually smaller, and in an alloy it also counts how the atoms share the space.", "Our own script averages the atoms' charges, and gives any maximum of the density on a bond between two like atoms of a non-metal or metalloid to those atoms.", "Electrons between the atoms, as in an electride, count as an atom's unless the density has a maximum there.", "The values leave out spin–orbit coupling."], "values": {"mean_charges_e": {"K": 0.8, "Tl": 0.28, "Te": -0.95}, "mean_basin_volumes_Å3": {"K": 24.2, "Tl": 29.0, "Te": 60.9}}, "structure": {"cell": {"a": 7.683, "b": 14.293, "c": 7.262}, "sites": [["K", "8j", 0.1818, 0.3632, 0], ["Tl", "4a", 0, 0, 0.25], ["Te", "8j", 0.2268, 0.1212, 0]], "relaxed_in": "r²SCAN+rVV10", "starting_structure": "a calculated one from the Alexandria database"}, "ground_state": {"method": "r²SCAN+rVV10", "program": "our DFT code", "energy_above_hull_meV_per_atom": 65, "magnetic_order": "none"}, "run_times": {"this_property": ["Our DFT code, r²SCAN+rVV10 single point with Bader charges (10 atoms, 245 k-points): 24 s on 16 vCPUs (Intel Xeon)."]}}